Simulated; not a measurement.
{"formula": "La3AuGe3", "space_group": "Imm2", "property": "plasma frequency and Fermi velocity", "method": {"name": "r²SCAN", "program": "The DFT code and BoltzTraP2 26.3.1", "known_error": "In our tests on 28 metals, its plasma frequencies missed the measured ones by 13% in the median and were mostly too high, most of all in the magnets Fe and FeSn, at 1.7 and 2.6 times the measured."}, "notes": ["BoltzTraP2 interpolated the bands from 726 irreducible k-points. The sums over the Fermi surface are at 300 K, without spin–orbit coupling. The plasma frequency is Drude's, unscreened. All electrons are taken to have one mean free path λ, which isn't calculated. Correlations that make electrons heavier are left out.", "These are the figures of the magnetic order that is given, and can change much with that order."], "caution": "The crystal's structure or ground state is in some doubt; see the notes after the results.", "structure": {"cell": {"a": 4.277, "b": 4.449, "c": 19.156}, "sites": [["La", "2a", 0, 0, 0], ["La", "2a", 0, 0, 0.368], ["La", "2b", 0, 0.5, 0.6813], ["Au", "2b", 0, 0.5, 0.2494], ["Ge", "2a", 0, 0, 0.5385], ["Ge", "2a", 0, 0, 0.8278], ["Ge", "2b", 0, 0.5, 0.1187]], "relaxed_in": "r²SCAN", "starting_structure": "a calculated one from the Alexandria database"}, "values": {"plasma_frequency_eV": 1.84, "rms_fermi_velocity_1e5_m_per_s": 3.03, "resistivity_times_mean_free_path_1e-16_ohm_m2": 48.3, "lowest_plasma_frequency_eV": 0.48, "highest_plasma_frequency_eV": 2.8, "resistivity_times_mean_free_path_along_best_axis_1e-16_ohm_m2": 22.6, "resistivity_times_mean_free_path_along_worst_axis_1e-16_ohm_m2": 378}, "ground_state": {"method": "r²SCAN", "program": "dft", "energy_above_hull_meV_per_atom": 46, "magnetic_order": "antiferromagnetic"}, "notes_on_the_results": {"notes": ["The plasma frequency is 2.80 eV along a, 1.45 along b and 0.48 along c, with a root mean square of 1.84. On their own k-mesh, these sums have 0.37 states per eV and atom at the Fermi level.", "The resistivity times λ is 22.6 × 10⁻¹⁶ Ω m² along a, 65.7 along b and 378 along c, with a harmonic mean of 48.3.", "The remaining notes are on the crystal's structure and ground state.", "Only some starts reach its moments, and DFT often gives such a metal moments that the real one lacks, so this one's may not be real."]}, "run_times": {"this_property": ["r²SCAN single point with band energies, 8 runs (14 atoms, 256 k-points, spin-polarised): from 66 s (bands at 55 k-points) to 4.1 min (bands at 320 k-points) on 16 vCPUs (AMD EPYC), summing to 20 min.", "BoltzTraP2, band interpolation and Boltzmann transport, 4 runs (14 atoms, 18 bands): from 4 s (55 irreducible k-points) to 8 s (726 irreducible k-points) on 4 vCPUs (AMD EPYC), summing to 22 s.", "Together these used 5.4 vCPU-hours."]}}